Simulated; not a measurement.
{"formula": "SrFeRhO6", "space_group": "P312", "property": "band gap and magnetic moments under pressure", "method": {"name": "r²SCAN+U (U = 2.5 eV on Fe), from cells of slightly less and more volume with the shape and atoms relaxed, at 0 K", "program": "dft", "known_error": "In our tests of r²SCAN on nine mostly stiff crystals without moments, the gap's dE/d ln V was on average 1.0 eV from the measured one and its dE/dP 7 meV per GPa, though a soft crystal's error per GPa can be many times that, and those tests say nothing of a magnet's slopes."}, "notes": ["The remaining notes are on the crystal's structure and ground state.", "r²SCAN+U can choose the wrong magnetic order, or give one to a crystal that really has none."], "caution": "Some of these results are doubtful; see the notes after them.", "values": {"gap_slope_with_pressure_meV_per_GPa": 10.3, "gap_slope_with_log_volume_eV": -0.98, "least_direct_gap_slope_with_log_volume_eV": -1.0, "log_moment_slope_with_log_volume": 0.69, "hydrostatic_bulk_modulus_GPa": 95.2}, "structure": {"cell": {"a": 5.058, "c": 5.317}, "sites": [["Sr", "1a", 0, 0, 0], ["Fe", "1d", "1/3", "2/3", 0.5], ["Rh", "1f", "2/3", "1/3", 0.5], ["O", "6l", 0.0121, 0.3897, 0.6983]], "relaxed_in": "r²SCAN+U (U = 2.5 eV on Fe)", "starting_structure": "a calculated one from the Alexandria database"}, "ground_state": {"method": "r²SCAN+U", "program": "dft", "energy_above_hull_meV_per_atom": 98, "band_gap_eV": 0.41, "magnetic_order": "antiferromagnetic"}, "notes_on_the_results": {"notes": ["With 2% less and more volume (steps of 0.02 in ln V), and the shape and atoms relaxed, in the same magnetic order, the pressure changes by +1.99 and −1.82 GPa, which is a bulk modulus of 95.2 GPa. Each 1% of volume changes a by 0.18% and c by 0.65%.", "The r²SCAN+U gap changes by +20 meV when squeezed and by −20 meV when stretched, so dE/d ln V is −0.98 eV and dE/dP is 10.3 meV per GPa.", "The least direct gap changes by +20 meV when squeezed and by −20 meV when stretched, so its dE/d ln V is −1.00 eV and its dE/dP is 10.5 meV per GPa.", "The integral of the spin density's size, which is 0.57 μB per atom, changes by −1.38% when squeezed and by +1.39% when stretched, so d ln m/d ln V is 0.69.", "A slope of under 1 eV in the volume is within the method's error, so even its sign is unsure.", "The remaining notes are on the crystal's structure and ground state.", "The crystal's relaxation began in space group C2 with 9 atoms in the primitive cell, and ended within 0.03 Å of the higher symmetry of space group P312.", "Against the structure on which the magnetic orders were first compared, the lowest one's relaxation strains the crystal by up to 1.6% and shifts atoms by up to 0.07 Å.", "The crystal has moments on Rh, which has no U, and in our tests on such compounds the gap in r²SCAN+U was typically a third of HSE06's.", "The ground state leaves out spin–orbit coupling, which is strong on Rh, and can change or remove the moments, and with them the order and any gap."]}, "run_times": {"this_property": ["r²SCAN+U relaxation in a fixed cell, 7 runs (18 atoms, 180 k-points, spin-polarised): from 24 s (1 step) to 57 s (5 steps) on 16 vCPUs (AMD EPYC), summing to 4.6 min.", "r²SCAN+U single point with band energies, 3 runs (18 atoms, 180 k-points, spin-polarised): from 20 s (bands at 32 k-points) to 32 s (bands at 63 k-points) on 16 vCPUs (AMD EPYC), summing to 78 s.", "Together these used 94 vCPU-minutes."]}}